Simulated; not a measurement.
{"formula": "SrSi7P10", "space_group": "P1", "property": "large polarons", "method": {"name": "r²SCAN, by Fröhlich's model and Feynman's solution of it, from the band masses, the Born charges and the vibrations at Γ", "program": "dft", "known_error": "In our tests on six simple semiconductors and halides, the electrons' coupling lay within 20% of the value that follows from measurements in five (listed by Devreese, arXiv:cond-mat/0004497) and was half of it in CuCl (whose measured phonon we took from memory), and holes, edges of d or f bands and compounds of Pb, Bi or Po weren't tested."}, "notes": ["Masses are in electron masses, at the polar phonons' energy from each band edge, and α is the Fröhlich coupling. The model leaves out short-range forces, which can trap a carrier whatever its α.", "Here k is in the reciprocal vectors of the cell that is given."], "caution": "Some of these results are doubtful; see the notes after them.", "structure": {"cell": {"a": 6.185, "b": 8.095, "c": 8.193, "alpha": 106.77, "beta": 99.14, "gamma": 105.19}, "sites": [["Sr", "1a", -0.0001, 0.0031, 0.0009], ["Si", "1a", 0.0431, 0.8233, 0.4481], ["Si", "1a", 0.2342, 0.5837, 0.0865], ["Si", "1a", 0.4197, 0.2963, 0.7406], ["Si", "1a", 0.4875, 0.6384, 0.5226], ["Si", "1a", 0.5702, 0.0096, 0.363], ["Si", "1a", 0.6662, 0.3803, 0.1713], ["Si", "1a", 0.9501, 0.4617, 0.6196], ["P", "1a", 0.1027, 0.3513, 0.8182], ["P", "1a", 0.2136, 0.7252, 0.6468], ["P", "1a", 0.28, 0.092, 0.4569], ["P", "1a", 0.3508, 0.4269, 0.2509], ["P", "1a", 0.443, 0.8462, 0.081], ["P", "1a", 0.5452, 0.1608, 0.9139], ["P", "1a", 0.6722, 0.5546, 0.7285], ["P", "1a", 0.7579, 0.9046, 0.5586], ["P", "1a", 0.8392, 0.2518, 0.3473], ["P", "1a", 0.9161, 0.6389, 0.1644]], "relaxed_in": "r²SCAN", "starting_structure": "a calculated one from the Open Quantum Materials Database"}, "values": {"electron_frohlich_coupling": null, "electron_polaron_binding_meV": null, "electron_polaron_mass_m_e": null, "hole_frohlich_coupling": null, "hole_polaron_binding_meV": null, "hole_polaron_mass_m_e": null, "mean_longitudinal_polar_phonon_meV": null}, "ground_state": {"method": "r²SCAN", "program": "dft", "energy_above_hull_meV_per_atom": 0, "magnetic_order": "none"}, "notes_on_the_results": {"notes": ["A polar vibration is so soft that the coupling depends on small errors in the forces. The lowest polar one lies at 50 cm⁻¹, and its kinetic energy is 83% Sr. Adding (2.5 meV)² to the square of each vibration's energy changes the coupling by more than our limit of 8%.", "ε∞ is 10.17 and ε₀ is 16.6, and 1/ε∞ − 1/ε₀, as a mean over directions, is 0.0380. The longitudinal polar modes that screen most lie between 7 and 66 meV. One mean stands for them only roughly. Of all this, only ε∞ counts as a value.", "Electrons, at the zone-boundary point k = (0, 0, 0.5): the conductivity mass is 0.37, and α uses ⟨√m⟩² = 0.44. Summed over the polar modes, α is 0.79, and with a mean phonon of 17 meV the length √(ħ/2mω) is 22.5 Å. The polaron is bound by 13.6 meV, and its mass is 0.44. With the band's anisotropy, the coupling is taken to add to the polaron's mass as α = 0.98 would in a round band. By direction and band, the masses run from about 0.20 to 1.7 or more, so one mass stands for them only roughly. Another valley at the zone-boundary point k = (0.5, −0.5, 0), 0.08 eV further from the gap, is left out. None of these numbers for the electrons counts as a value, since they rest on that soft vibration.", "Holes, at the zone-boundary point k = (0.5, −0.5, 0.5): the conductivity mass is 1.2, and α uses ⟨√m⟩² = 1.7. Summed over the polar modes, α is 1.49, and with a mean phonon of 17 meV the length √(ħ/2mω) is 11.4 Å. The polaron is bound by 26.5 meV, and its mass is 1.7. With the band's anisotropy, the coupling is taken to add to the polaron's mass as α = 2.07 would in a round band. By direction and band, the masses run from about 0.59 to 14 or more, so one mass stands for them only roughly. Another valley at the zone-boundary point k = (0.5, 0, 0), 0.06 eV further from the gap, is left out. None of these numbers for the holes counts as a value, since they rest on that soft vibration.", "With so narrow a calculated gap, ε∞ and a light band's mass can be far off, and the polarons' values with them.", "The remaining notes are on the crystal's structure and ground state.", "At its size, the gap in r²SCAN is typically 20 to 40% too narrow, by our tests, and can be under half the real one."]}, "run_times": {"this_property": ["r²SCAN DFPT Γ-point phonons, permittivity and Born charges with their ground state (18 atoms, 80 k-points, further k-points of its own for the field's response): 3.3 min on 16 vCPUs (AMD EPYC).", "r²SCAN single point with band energies, 8 runs (18 atoms, 36 k-points): from 9 s (bands at 23 k-points) to 24 s (bands at 189 k-points) on 16 vCPUs (AMD EPYC), summing to 2.0 min.", "Together these used 85 vCPU-minutes."]}}